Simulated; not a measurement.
{"formula": "LaIr4Zn", "space_group": "P-6m2", "property": "orbital make-up of the electronic states", "method": {"name": "r²SCAN, with Löwdin's projections of the states", "program": "our DFT code", "known_error": "In our tests on 61 crystals, our DFT code and VASP agreed within 0.05 eV on a centre and 1 point on a share nine times in ten, but another choice of orbitals often changes a share by 10 to 60% of itself, and typically moves a centre by 0.1 eV, or by 0.3 for an early metal's d and 0.7 for a metal's p."}, "notes": ["Our DFT code projects the states on free atoms' orbitals, made orthogonal by Löwdin's method, and our own script averages over energy, so counts and shares are approximate.", "A shell's centre is the mean energy of the middle 80% of its filled states, over all its element's atoms, and its marks are the means around their 10% and 90% points. Its count includes its share of the bonds, so a formally empty shell has one too.", "In our tests against measurement (in arXiv:1505.05245 and arXiv:2007.11150), r²SCAN put the d states of Zn and Cd 1.6 to 3.2 eV too high.", "Energies are from the Fermi level, and states are counted down to −12 eV, or −17 for La 5d and Zn 3d. A shell may have gaps between its marks, so its centre is a mean and needn't be a level. Weight in a distant band can pull a mark far out, and the centre too.", "Densities of states are of both spins, and are converged to about 5%, except beside narrow peaks and in dips. Those at the Fermi level are averaged over about 0.1 eV, so beside a steep edge they take in its tail.", "The rest of the states lies in shells that aren't named, such as most elements' outer s, or in no orbital, as between the atoms. Most metals' empty p shells aren't projected on, so their neighbours' counts and shares take in part of that weight.", "The d shell of La is wide enough to take in part of the neighbours' states, so its weight in the filled states and at the Fermi level can be too high.", "The f shell of La is empty in the free atom, so its count is mixed in from other states, and its weight in the filled states and at the Fermi level depends much on the projection.", "These states are calculated without spin–orbit coupling, which would split Ir 5d."], "values": {"filled_shells": {"La 5d": {"electrons_per_atom": 2.3, "centre_eV": -3.04, "lower_mark_eV": -6.4, "upper_mark_eV": -0.8}, "La 4f": {"electrons_per_atom": 0.2, "centre_eV": -1.85, "lower_mark_eV": -4.9, "upper_mark_eV": -0.3}, "Ir 5d": {"electrons_per_atom": 8.0, "centre_eV": -3.02, "lower_mark_eV": -5.6, "upper_mark_eV": -0.7}, "Zn 3d": {"electrons_per_atom": 9.9, "centre_eV": -7.54, "lower_mark_eV": -7.8, "upper_mark_eV": -6.7}}, "states_at_the_fermi_level_per_eV_per_atom": 0.72, "mean_states_per_eV_per_atom_in_ranges_from_the_fermi_level": {"−1.5 to 0 eV": 1.01, "−0.3 to 0 eV": 0.72, "0 to 0.3 eV": 0.54, "0 to 1.5 eV": 0.6}, "shares_at_the_fermi_level_percent": {"Ir 5d": 84, "La 5d": 5, "La 4f": 2, "the rest": 9}, "states_at_the_fermi_level_per_eV_per_atom_of_its_element": {"La 5d": 0.22, "La 4f": 0.071, "Ir 5d": 0.91, "Zn 3d": 0.015}}, "structure": {"cell": {"a": 5.371, "c": 4.218}, "sites": [["La", "1a", 0, 0, 0], ["Ir", "1c", "1/3", "2/3", 0], ["Ir", "3k", 0.501, 0.499, 0.5], ["Zn", "1e", "2/3", "1/3", 0]], "relaxed_in": "r²SCAN", "starting_structure": "a guess, made by putting other elements into another crystal's structure, and relaxing or resizing it with learned potentials"}, "ground_state": {"method": "r²SCAN", "program": "our DFT code", "energy_above_hull_meV_per_atom": 0, "magnetic_order": "none"}, "notes_on_the_results": {"notes": ["Within 1.5 eV of the Fermi level the density of states, per eV and atom and averaged over about 0.1 eV, is highest (1.38) at −0.70 eV. Within 1.5 eV of the Fermi level it is lowest (0.27) at the upper end of that range."]}, "run_times": {"this_property": ["Our DFT code, r²SCAN single point with density of states (6 atoms, 576 k-points, 3,136-point k-mesh for the density of states): 50 s on 4 vCPUs (AMD EPYC)."]}}